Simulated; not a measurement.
{"formula": "AuSn", "space_group": "Cmcm", "property": "Mössbauer parameters", "of": {"nucleus": "197Au"}, "method": {"name": "r²SCAN", "program": "dft", "known_error": "Those of linear gold(I) were 11 to 38% too small, and those of square-planar gold(III) up to 1.9 mm/s off, most of all where the measured one is near zero."}, "notes": ["Spin–orbit coupling is left out, which can move the gradients at and beside Au and Sn. In our tests it moved some heavy elements' by next to nothing, and Bi's in Bi₂Se₃ by over half.", "The line was fitted to shifts from −1.47 to +2.45 mm/s, so one outside that range may be further off."], "values": {"sites": {"Au": {"isomer_shift_mm_per_s": null, "quadrupole_splitting_mm_per_s": 0.34, "Vzz_1e21_V_per_m2": 3.14, "asymmetry": 0.22, "Vzz_axis": "along a"}}}, "structure": {"cell": {"a": 4.032, "b": 10.955, "c": 4.01}, "sites": [["Au", "4c", 0, 0.0989, 0.25], ["Sn", "4c", 0, 0.3562, 0.25]], "relaxed_in": "r²SCAN", "starting_structure": "a calculated one from the Alexandria database"}, "ground_state": {"method": "r²SCAN", "program": "dft", "energy_above_hull_meV_per_atom": 53, "magnetic_order": "none"}, "notes_on_the_results": {"notes": ["The parameters are for atoms at rest. Velocities are for the γ ray of 77.3 keV. The splitting has the sign of eQVzz, for the ground level's tabulated quadrupole moment Q of +547 mb (Stone, IAEA, INDC(NDS)-0833, 2021).", "At Au the isomer shift comes out as +3.45 mm/s.", "At Au, a coarser mesh of k-points changes the quadrupole splitting by 0.02 mm/s.", "By Löwdin's projections in the DFT code, Au's d orbitals hold 9.64 electrons, and dxy + dx²−y² − (dxz + dyz)/2 − dz² is 0.00, with z along the axis of Vzz. These counts move charge from anions to cations, so they compare only between sites with like neighbours, and to about 0.03 electron. A positive imbalance makes Vzz more positive, but uneven p orbitals, which aren't counted, often outweigh it.", "The isomer shift is against a source in Pt, from the density at the nucleus by a straight line that is fitted to the measured shifts of 12 sites. It misses those by nearly a fifth of their range, so the shift isn't given as a value.", "The remaining notes are on the crystal's structure and ground state.", "The crystal lies 53 meV per atom above another structure of this formula, a measured one (COD 1510301) in space group P6_3/mmc."]}, "run_times": {"this_property": ["r²SCAN single point with electric field gradients (4 atoms, 10,976 k-points): 3.8 min on 4 vCPUs (Intel Xeon).", "r²SCAN single point with electric field gradients on a coarser k-mesh as a check (4 atoms, 4,500 k-points): 44 s on 4 vCPUs (Intel Xeon).", "r²SCAN single point (4 atoms, 2,304 k-points): 21 s on 4 vCPUs (AMD EPYC).", "Together these used 20 vCPU-minutes."]}}